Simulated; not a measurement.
{"formula": "NaCuInBr6", "space_group": "C2", "property": "magnetic ground state among collinear orders", "method": {"name": "r²SCAN+rVV10", "program": "dft", "known_error": "On insulators without a U in our tests, it told rightly whether a magnet has a net moment or is an antiferromagnet in 124 of 135, missed measured ordered moments by 0.4 μB on average, and gave an order to 9 of 22 that really have none. Its competing phases and elements may have used any of our builds. Put on one zero, their energies agreed within 0.13 meV per atom in nine of ten, but about one magnetic run in fifty ended in another state."}, "notes": ["The moments are spins alone, and a site's is that within a sphere whose radius is about 0.4 of its atom's shortest bond.", "A label such as Br2 counts that element's sites, in the structure's order.", "Without a U, the gap in r²SCAN+rVV10 of a compound with moments on an open d shell can be several times too narrow."], "caution": "Some of these results are doubtful; see the notes after them.", "values": {"magnetic_order": "antiferromagnetic", "kind_of_order_is_decided_in_this_method": false, "net_moment_μB_per_formula_unit": 0.0, "site_moments_μB": {"Cu": [0.53, -0.53], "Br2": [0.04, -0.04], "Br3": [0.09, -0.09], "Br1": [0.04, -0.04]}, "list_of_orders_from_another_structure_or_filling": [{"order": "the ground state's order (spins opposed in all of the Cu–Cu pairs at 6.42 Å, none at 6.55 Å and none at 6.79 Å)", "energy_meV_per_magnetic_atom": -0.6}, {"order": "spins opposed in all of the Cu–Cu pairs at 6.42 Å, none at 6.55 Å and all at 6.79 Å", "energy_meV_per_magnetic_atom": -0.5}, {"order": "spins opposed in none of the Cu–Cu pairs at 6.42 Å, all at 6.55 Å and half at 6.79 Å", "energy_meV_per_magnetic_atom": -0.5}, {"order": "parallel spins", "energy_meV_per_magnetic_atom": 0}]}, "structure": {"cell": {"a": 6.551, "b": 11.906, "c": 6.425, "beta": 92.17}, "sites": [["Na", "2a", 0, 0, 0], ["Cu", "2b", 0, 0.6674, 0.5], ["In", "2b", 0, 0.3406, 0.5], ["Br", "4c", 0.1483, 0.5028, 0.266], ["Br", "4c", 0.1732, 0.8156, 0.2522], ["Br", "4c", 0.1928, 0.1765, 0.2767]], "relaxed_in": "r²SCAN+rVV10", "starting_structure": "a calculated one from the Alexandria database"}, "ground_state": {"method": "r²SCAN+rVV10", "program": "dft", "energy_above_hull_meV_per_atom": 44}, "notes_on_the_results": {"notes": ["By their coarse meshes of k-points, the list's energies can be several meV off.", "The runs in the list of orders had another structure, spin state or filling of the orbitals than the ground state, so their energies don't measure the coupling of its spins.", "The crystal's relaxation began in space group P312 with 9 atoms in the primitive cell, and didn't keep that symmetry.", "The magnetic order is undecided, since the lowest states are too close to rank with confidence. One of them has a net moment of 1.0 μB per formula unit, and the values are for another. Spins are opposed in all of the Cu–Cu pairs at 6.42 Å and in none at 6.55 Å. The spins form alternating (001) layers, 6.4 Å apart. With its spins parallel, the net moment is 1.00 μB per formula unit, which counts the spin outside the spheres too.", "This is the lowest state found from 13 collinear starts. The list's distances and energies, per Cu, are from rougher runs with fewer k-points, on one structure close to the final one. With the two compared states relaxed and with the full k-points, this state lies 0.6 meV per Cu below parallel spins. In the rougher runs, an opposed order at +0.8 meV per Cu has a gap in r²SCAN+rVV10 that is 0.11 eV wider than parallel spins'. The list leaves out further states, from +0.8 up.", "The starting structure's symmetry leaves electrons in a partly filled degenerate level, so strains that split it were tried too, and led to this state.", "Parallel spins gain 104 meV per Cu on leaving the crystal's symmetry, under which the electrons share a degenerate level's orbitals equally. That comes from filling some of those orbitals rather than others, together with the distortion, and mostly from the filling if the atoms hardly move. The comparison of the orders allows for it."]}}